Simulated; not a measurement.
{"film": "NiAl", "face": "NiAl(110)", "precursor": "Ni(PF3)4", "co_reactants": ["Al(C2H5)3"], "about": "A calculated cycle of thermal atomic layer deposition (ALD), in growth on one face of the film itself, so it says nothing of nucleation on another material. Its values are calculated, and use a measurement only where they say so. The precursor and the process may never have been tried, and volatility wasn't calculated. * marks an adsorbed species, (g) a gas and (s) a solid. Formulas show which atoms are joined, and no multiple bonds.", "caveat": "In rev-vdW-DF2's tests of this slab with Cl, CO and an adatom, a finer k-mesh than the energies' moved an energy of adsorption by up to 0.02 eV (1.2%), a wider cell (where the site was the same) by 0.01 eV (1.1%), and more held layers by 0.04 eV (2.9%), where the percentages are of those energies' mean size.", "series": ["Thermal ALD on NiAl(110) with Al(C2H5)3, in which the metal's precursor changes", "Thermal ALD on NiAl(110) from Ni(PF3)4, in which the co-reactant changes", "Thermal ALD from Ni(PF3)4 and Al(C2H5)3, in which the film or its face changes"], "conditions": "Ni(PF3)4 at 10 Pa for 2 s, then Al(C2H5)3 at 100 Pa for 10 s, each followed by 5 s in vacuum. Single Al(C2H5)3 units are in equilibrium with larger molecules, which are taken to land as such units with no barrier.", "method": {"slab": "The slab was cut from the crystal at rev-vdW-DF2's lattice (a = 2.881 Å), and is 6.2 Å thick, with its lowest 50% of atoms held and Al and Ni outermost. In rev-vdW-DF2 it had the lowest surface energy of 8 endings of 5 low-index faces that aren't polar, each in its smallest cell, at chemical potentials midway between those of the film's equilibria with its two neighbouring solids.", "dft": "Plane-wave PAW DFT in our DFT code. Each adsorbed fragment and each step was calculated alone on a slab about 11 to 14 Å wide. Learned potentials proposed poses and paths, and rev-vdW-DF2 gave the structures and the adsorbates' harmonic vibrations. r²SCAN+rVV10, optB88-vdW and RPBE are single points on those. optB88-vdW is close kin to rev-vdW-DF2, so their agreement shows little. RPBE has no dispersion, and can leave a molecule unbound on those structures, which acts as a false barrier to its landing, so its kinetics means little for bulky precursors.", "network": "The steps were listed by rule: the loss of each ligand, the scissions of small fragments, chosen transfers of H and of ligands, and the ways to volatile products. A step outside that list may be faster. A metal complex or silane that any of our cycles doses is taken only in the pose in which it lands, even where a step makes it on the face. Some have a form that is lower by 0.2 to about 2 eV, so such a step can be far too slow. No step here joins C* to C2*, which can matter. The co-reactant by itself runs on all this cycle's steps, which depend on the precursor's ligands, so its own deposit, and whether growth counts as self-limited, can differ greatly between cycles on one face.", "rates": "Harmonic transition-state theory, on the adsorbates' own modes less a saddle's lowest, with those under 50 cm⁻¹ raised to that, and ideal gases with their full entropy. There's no tunnelling, and equivalent paths count once. Diffusion and a molecule's landing in its adsorbed state are assumed to have no barrier. An atom joins or leaves a solid, with no barrier, as a bare adatom. On a flat face a lone one usually lies well above the solid, so the last ligand may leave more easily at a real step or island. A metal atom can also do so with one of the face's O, as at a kink, and in a further run with one halogen. Either can give etching, which may or may not be real. Where DFT's layers of a compound film's own elements, or of Al or Zn, gather into islands, atoms also pass straight between those and the solids, which can speed etching as well as growth, though a step's values are a lone adatom's. Other atoms first have to leave theirs.", "simulation": "Our own mean-field rate equations, with 15 sites a nm² and nothing fitted to measurements, ran from the clean face for up to 100 cycles. Residues can go on building up for thousands, so even a growth that isn't marked as still changing may later fall, or stop. By-products never return, one with a metal, Si or B but no C or H leaves no faster than its vapour pressure in that functional allows (where it isn't also a reactant, and the calculated solids and 100 Pa of O2 can make it up; RPBE's is often many powers of ten above the others', and can give false etching), and the face keeps its structure. In a cycle, residues stay on top and block the face, and a solid that their chemical potentials favour is only noted. The precursor was also run by itself, on the steps that all its cycles on this face share, and once more with its metal's carbides, nitrides, oxides and phosphides free to grow and one atomic layer of the film within reach. Any carbon of its own can also become graphite, with no barrier, in a third such run, and in no other. In those three its own O, and its N except on a nitride, are crowded as its other fragments are. No other solid has a surface of its own, so the model can miss the growth of an oxide that ends a real window. The cycles ended sooner only where they repeated exactly, or were very slow to integrate. Any others are marked as still changing if their deposit varied by over 5% plus 0.005 atoms a nm² in the last 30, unless they swing. A swing's mean can depend on the time steps. The metal and each calculated compound of the film's two elements can grow, with no barrier to nucleation or to mixing, though a bare metal atom reaches a compound only through its pure solid, and one atomic layer of the earlier film can react in each cycle, or in the whole of a reactant's run by itself. Many windows rest on that depth. Bare foreign adatoms that are under 1e-20 a site name no solid, unless the face also holds islands of them, or bare carbon chains.", "crowding": "A fragment's binding weakens as in DFT's layers of it, or of one with the same two or more atoms other than H, and steeply beyond the densest, which a small cell can make too sharp for a large ligand. Any other, and NH3, is raised by the layer's spreading pressure times its van der Waals footprint, and if it's volatile by at most its binding. Any attraction in DFT's layers is left out, unless single atoms gather into islands. A gas with a calculated vapour pressure counts as volatile above 1e-4 Pa, a sharp switch that can itself start or stop the growth. Only this cycle's own layers lend their curves, so another cycle on this face may crowd the same fragment differently. A molecule that may lie on top of the layer takes almost no room, so one that evaporates slowly can pile up past a layer. A metal complex's saddle is raised as its reactants are, and any other by the mean of its two sides. There are no hydrogen bonds between unlike species, so NH3 and H2O are hindered too much. In 5678 of our rev-vdW-DF2 calculations of a fragment or a saddle in a layer of another, made after this rule was chosen, the mean rise was 0.52 eV, and 0.80 eV by this rule, whose mean error was 0.50 eV (77% of the rises' mean size). 40% of those layers were of O, CO, Cl or F, and 75% on pure metals. A full layer can jam, since a step's products need their whole size in it, which can give a false lack of growth. Growth can be very sensitive to those sizes: making one residue 7% smaller cut one cycle's a hundredfold, and giving fragments that differ only in H their own sizes, in place of one, moved some onsets by over 200 K, in several functionals alike. The model also assumes that H crowds only H, that bare metal atoms crowd only each other, that a co-reactant's own O, N, halogen, Si, B, Al or Zn species crowd only each other (but for O beside a halide or oxide precursor), and that all the rest crowd each other. In DFT's layers those groups do crowd each other. The assumption stands in for a real layer's defects and for reactions on top of it, so the groups' amounts can add up to more than a real face holds. One further run has a single group."}, "checks_against_measurements": ["This model missed our pass mark against published processes (70% of each outcome right, and temperatures within 50 K, better than guessing their median and 75% in order). So did an earlier version, whose cases guided its changes. It ran at its own doses, on flat faces, and is fitted to no case, but wasn't built blind to any. Growth counted, self-limited or not, at any temperature that the paper tried, unless one foreign solid stayed favoured. The figures are rev-vdW-DF2's. Its new cases are too few for a pass. Of 6 processes that grew the metal, it grew it in 3, but all of those are just old cases with one more dose. In 6 that grew an oxide or a nitride, it grew no metal, but nothing else either. For 7 precursors, its temperatures of decomposition were a mean 219 K from the published ones (42% of the absolute temperature; +162 K with its sign), or 120 K (23%; +40 K) if their carbon can become graphite, against 85 K for guessing their median. Many of the published ones are only upper bounds, and one is disputed. On the old cases, which are no test of the changes, it grew the metal in 19 of the 24 that did (RPBE in 4, and rev-vdW-DF2 in 2 if every adsorbate crowds every other), and wrongly in 3 of the 11 that didn't. It was off by 78 K (16%; +58 K) in 18 lowest reported temperatures of growth, against 47 K for guessing, and by 267 K (50%; +255 K) in 8 of decomposition, or 126 K (24%; +37 K) with graphite, against 86 K. Temperatures outside 50 to 650 °C count as those ends, and without graphite 9 of the 15 precursors didn't decompose below 650 °C. Most of the processes that grew the metal burn the ligands of Ru, Rh or Ir, and none confirms the model's growth from a chloride, or of a silicide or an aluminide.", "Against the tabulated enthalpies of 26 whole reactions of 12 precursors (halides, carbonyls and RuO₄), for each molecule of precursor, the mean absolute error was 1.57 eV (47% of the mean size) in rev-vdW-DF2, 1.59 (47%) in r²SCAN+rVV10, 1.94 (57%) in optB88-vdW and 1.76 (52%) in RPBE. Every one was too far uphill in every method, so the methods' spread doesn't show this error. VASP repeated three of them in all but RPBE, and was a further 0.05 to 0.36 eV uphill (2% to 13% of the error). In rev-vdW-DF2, 93 differences between them of over 0.3 eV (5.1 on average) were 15% off, and 95% had the right sign. So rev-vdW-DF2 missed our pass mark (0.5 eV and 15%). For 3 that burn two precursors' ligands, the mean absolute error was 5.53 eV (8.9% of the mean size) in rev-vdW-DF2, 4.46 (7.1%) in r²SCAN+rVV10, 5.67 (9.1%) in optB88-vdW and 4.88 (7.8%) in RPBE. So rev-vdW-DF2 missed our pass mark (the same).", "Against 15 barriers of small molecules on Ru, Rh, Ir and NiAl, derived from measurements (three are those of functionals that match molecular beams, one of them RPBE), the mean absolute error was 0.41 eV (46% of the mean size) in rev-vdW-DF2, 0.50 (55%) in r²SCAN+rVV10, 0.35 (39%) in optB88-vdW and 0.16 (18%) in RPBE. On average rev-vdW-DF2 put the 7 from the gas 0.56 eV (77%) too low, the 5 splittings on the surface 0.29 eV (31%) too low and the 3 recombinations 0.28 eV (22%) too high. In rev-vdW-DF2, 29 differences between them of over 0.2 eV (0.87 on average) were 58% off, and 86% had the right sign. So rev-vdW-DF2 missed our pass mark (0.2 eV and 25%, with differences under 50% off and 85% right in sign). RPBE met it. Trends between faces are barely tested. No measured case had a halogen, a precursor or a large ligand, or was on Mo or a silicide.", "Against 9 binding energies of H, O and small molecules on Ru, Rh and Ir, derived from measurements, the mean absolute error was 0.33 eV (29% of the mean size) in rev-vdW-DF2, 0.49 (43%) in r²SCAN+rVV10, 0.33 (29%) in optB88-vdW and 0.29 (25%) in RPBE. In rev-vdW-DF2, all of them were too strong. RPBE's error is mostly that of NH₃ and two alkanes, which it binds too weakly or not at all. In rev-vdW-DF2, 7 differences between them of over 0.2 eV (0.61 on average) were 25% off, and 100% had the right sign. So rev-vdW-DF2 missed our pass mark (0.2 eV and 25%, with differences under 50% off and 85% right in sign). Trends between faces are barely tested. No measured case had a halogen, a precursor or a large ligand, or was on Mo or a compound."], "this_network": {"fragments": 43, "steps": {"with a saddle": 51, "with no saddle on their lowest proposed path": 2, "dropped, since a fragment of theirs falls apart by itself": 1}, "layers": 13}, "how_steps_are_given": "Each functional's list is the reaction energy and the barrier (electronic, in eV), and log10 of the rate constant per second at 200, 300 and 400 °C. All are for the bare face, and count from reactants that lie apart, so crowding changes them. A rate is the constant times each reactant's coverage, and a landing's is for one site at its dose's pressure. The bonds and the prefactor are rev-vdW-DF2's, and the prefactor goes with the electronic barrier at 300 °C. The lists of fastest steps rank only scissions, chosen transfers and desorption, and not additions or most other reverse steps, which may be faster.", "cycle": {"simulation": "rev-vdW-DF2's at 400 °C", "outcome": "the cycles deposit an excess of the co-reactant's metal, with solid C favoured; the co-reactant by itself, from the clean face, goes on depositing its own metal", "route": "A closed route for one unit of film, which doesn't run at any useful rate. It's pieced together from the commonest steps in any of that simulation's cycles, with a preference for taking up a co-reactant and for ordinary by-products.", "net": {"reaction": "Ni(PF3)4(g) + Al(C2H5)3(g) → NiAl(s) + 4 PF3(g) + 3 C2H4(g) + 3/2 H2(g)", "electronic energy, and free energy at 200, 300 and 400 °C with each gas at 1 bar, in eV": {"rev-vdW-DF2": [3.25, -1.85, -2.77, -3.68], "r²SCAN+rVV10": [4.28, -0.82, -1.74, -2.65], "optB88-vdW": [3.33, -1.77, -2.69, -3.6], "RPBE": [2.5, -2.6, -3.52, -4.43]}, "agreement": "The functionals agree on the sign at 300 °C, where they differ by up to 1.78 eV, or 66% of its mean size.", "by_other_methods": {"about": "Enthalpy at 298 K, partly from measurement. The gases and the solid's free atoms are in each method, in Gaussians, with rev-vdW-DF2's vibrations. The atoms condense by their elements' measured enthalpies of sublimation (CRC Handbook, 2000), and a compound forms from its elements in rev-vdW-DF2. It has no spin–orbit coupling, whose lowering of a heavy atom would put deposition further downhill. No rate or simulation uses it. Against the tabulated enthalpies of 12 reductions of gaseous halides and oxides by H₂, the mean absolute error was 0.46 eV (20% of the mean size) in ωB97M-V, 0.55 (23%) in ωB97M(2) and 0.35 (15%) in CCSD(T). So ωB97M-V missed our pass mark (0.5 eV and 15%). On the 26 reactions by which the slabs' methods were checked, the mean absolute error was 0.72 eV (21% of the mean size) in ωB97M-V, 0.85 (25%) in ωB97M(2) and 0.32 (9.4%) in CCSD(T). On the 3 that burn ligands, the mean absolute error was 1.68 eV (2.7% of the mean size) in ωB97M-V, 1.68 (2.7%) in ωB97M(2) and 0.32 (2.1%) in CCSD(T) (on the 1 that gave a value). No scored case had Rh or Ir. The double hybrid ωB97M(2) can break down on Ni and Co complexes: it gives 4.0 eV for Ni(CO)4 → Ni + 4 CO, over twice CCSD(T)'s 1.9. No scored case had Co.", "enthalpy_at_25_°C_eV": {"CCSD(T)": 2.83, "ωB97M-V": 2.24, "ωB97M(2)": 4.94}}}, "doses": [{"dose": "Ni(PF3)4", "sum": "Ni(PF3)4(g) + Al* → NiAl(s) + 4 PF3(g)", "steps": [{"step": "Ni(PF3)4(g) → Ni(PF3)4*", "rev-vdW-DF2": [-0.45, 0.0, 3.6, 3.1, 2.7], "r²SCAN+rVV10": [-0.52, 0.0, 3.6, 3.6, 3.3], "optB88-vdW": [-0.63, 0.0, 3.6, 3.6, 3.5], "RPBE": [0.18, 0.18, -3.0, -2.4, -2.0]}, {"step": "Ni(PF3)4* → Ni(PF3)3* + PF3*", "rev-vdW-DF2": [-1.19, 1.29, 0.2, 2.5, 4.2], "r²SCAN+rVV10": [-1.48, 1.52, -2.3, 0.5, 2.5], "optB88-vdW": [-1.08, 1.2, 1.1, 3.3, 4.9], "RPBE": [-0.23, 1.47, -1.8, 1.0, 2.9], "bonds_at_the_saddle": "Ni–P 3.19 Å", "log10_prefactor": 13.9}, {"step": "Ni(PF3)3* → Ni(PF3)2* + PF3*", "rev-vdW-DF2": [-0.34, 10.2, 10.6, 10.9], "r²SCAN+rVV10": [-0.39, 0.21, 10.2, 10.6, 10.9], "optB88-vdW": [-0.29, 0.2, 10.3, 10.7, 11.0], "RPBE": [-0.38, 0.23, 10.1, 10.5, 10.8], "bonds_at_the_saddle": "Ni–P 3.38 Å", "log10_prefactor": 12.5}, {"step": "Ni(PF3)2* → Ni(PF3)* + PF3*", "rev-vdW-DF2": [0.34, 0.54, 6.8, 7.8, 8.5], "r²SCAN+rVV10": [0.35, 0.54, 6.8, 7.8, 8.5], "optB88-vdW": [0.37, 0.54, 6.8, 7.8, 8.5], "RPBE": [0.56, 6.5, 7.6, 8.3], "bonds_at_the_saddle": "Ni–P 2.59 Å", "log10_prefactor": 12.5}, {"step": "Ni(PF3)* → Ni* + PF3*", "rev-vdW-DF2": [0.37, 0.79, 3.9, 5.4, 6.4], "r²SCAN+rVV10": [0.33, 0.71, 4.8, 6.1, 7.0], "optB88-vdW": [0.4, 0.85, 3.3, 4.9, 5.9], "RPBE": [0.5, 1.04, 1.3, 3.2, 4.5], "bonds_at_the_saddle": "Ni–F 2.41 Å", "log10_prefactor": 12.3}, {"step": "PF3* → PF3(g)", "times": "4", "rev-vdW-DF2": [1.03, 1.03, 6.4, 8.1, 9.3], "r²SCAN+rVV10": [1.39, 1.39, 2.6, 5.0, 6.6], "optB88-vdW": [1.01, 1.01, 6.6, 8.3, 9.4], "RPBE": [0.5, 0.5, 12.1, 12.8, 13.1], "log10_prefactor": 17.2}, {"step": "Ni* → Ni(s)", "reaction_energy_eV": {"rev-vdW-DF2": -0.96, "r²SCAN+rVV10": -1.2, "optB88-vdW": -0.92, "RPBE": -0.87}}, {"step": "Ni(s) + Al* → NiAl(s)", "reaction_energy_eV": {"rev-vdW-DF2": -1.5, "r²SCAN+rVV10": -1.62, "optB88-vdW": -1.43, "RPBE": -1.6}}]}, {"dose": "Al(C2H5)3", "sum": "Al(C2H5)3(g) → Al* + 3 C2H4(g) + 3/2 H2(g)", "steps": [{"step": "Al(C2H5)3(g) → Al(C2H5)3*", "rev-vdW-DF2": [-1.2, 0.0, 4.9, 4.8, 4.8], "r²SCAN+rVV10": [-1.37, 0.0, 4.9, 4.8, 4.8], "optB88-vdW": [-1.25, 0.0, 4.9, 4.8, 4.8], "RPBE": [0.16, 0.16, -3.0, -2.5, -2.1]}, {"step": "Al(C2H5)3* → Al(C2H5)2* + C2H5*", "rev-vdW-DF2": [-0.11, 11.1, 11.5, 11.8], "r²SCAN+rVV10": [-0.06, 0.19, 11.3, 11.7, 11.9], "optB88-vdW": [-0.11, 0.27, 10.5, 11.0, 11.3], "RPBE": [-0.32, 10.6, 11.1, 11.4], "bonds_at_the_saddle": "Al–C 3.17 Å", "log10_prefactor": 13.4}, {"step": "Al(C2H5)2* → Al(C2H5)* + C2H5*", "rev-vdW-DF2": [0.32, 0.43, 7.0, 7.8, 8.3], "r²SCAN+rVV10": [0.33, 0.35, 7.9, 8.5, 8.9], "optB88-vdW": [0.32, 0.47, 6.6, 7.4, 8.0], "RPBE": [0.27, 0.61, 5.0, 6.1, 6.9], "bonds_at_the_saddle": "Al–C 3.11 Å", "log10_prefactor": 11.5}, {"step": "Al(C2H5)* → Al* + C2H5*", "rev-vdW-DF2": [1.25, 1.41, -2.5, 0.0, 1.8], "r²SCAN+rVV10": [1.5, 1.6, -4.6, -1.7, 0.4], "optB88-vdW": [1.2, 1.41, -2.5, 0.1, 1.9], "RPBE": [1.52, 1.84, -7.1, -3.8, -1.4], "bonds_at_the_saddle": "Al–C 3.06 Å", "log10_prefactor": 12.4}, {"step": "C2H5* → C2H4* + H*", "times": "3", "rev-vdW-DF2": [0.06, 0.78, 5.2, 6.5, 7.3], "r²SCAN+rVV10": [-0.15, 0.64, 6.7, 7.7, 8.4], "optB88-vdW": [0.21, 0.94, 3.5, 5.0, 6.1], "RPBE": [0.27, 0.94, 3.5, 5.0, 6.1], "bonds_at_the_saddle": "C–H 1.50 Å", "log10_prefactor": 13.3}, {"step": "C2H4* → C2H4(g)", "times": "3", "rev-vdW-DF2": [0.49, 0.49, 11.4, 12.1, 12.6], "r²SCAN+rVV10": [0.65, 0.65, 9.7, 10.7, 11.4], "optB88-vdW": [0.44, 0.44, 12.0, 12.6, 13.0], "RPBE": [-0.11, 0.0, 13.0, 13.1, 13.1], "log10_prefactor": 16.5}, {"step": "2 H* → H2*", "times": "3/2", "note": "Its top is the highest of several saddles.", "rev-vdW-DF2": [0.57, 0.78, 5.4, 6.9, 7.9], "r²SCAN+rVV10": [0.86, 0.87, 4.4, 6.1, 7.3], "optB88-vdW": [0.44, 0.78, 5.5, 7.0, 8.0], "RPBE": [0.36, 0.74, 5.8, 7.3, 8.3], "bonds_at_the_saddle": "H–H 1.26 Å", "log10_prefactor": 13.8}, {"step": "H2* → H2(g)", "times": "3/2", "rev-vdW-DF2": [0.04, 0.04, 11.8, 11.7, 11.6], "r²SCAN+rVV10": [0.04, 0.04, 11.8, 11.7, 11.6], "optB88-vdW": [0.05, 0.05, 11.6, 11.6, 11.5], "RPBE": [-0.01, 0.0, 12.3, 12.1, 11.9], "log10_prefactor": 12.0}]}]}, "competing_reactions": {"fastest_steps_of_each_reactant_and_ligand": {"Ni(PF3)4*": [{"step": "Ni(PF3)4* → Ni(PF3)4(g)", "rev-vdW-DF2": [0.45, 0.45, 12.9, 13.1, 13.1], "r²SCAN+rVV10": [0.52, 0.52, 12.1, 12.9, 13.1], "optB88-vdW": [0.63, 0.63, 10.9, 11.9, 12.6], "RPBE": [-0.18, 0.0, 13.0, 13.1, 13.1], "log10_prefactor": 17.0}, {"step": "Ni(PF3)4* → Ni(PF3)3* + PF3*", "values": "as above"}], "Al(C2H5)3*": [{"step": "Al(C2H5)3* → Al(C2H5)2* + C2H5*", "values": "as above"}, {"step": "Al(C2H5)3* → Al(C2H5)3(g)", "rev-vdW-DF2": [1.2, 1.2, 6.4, 8.5, 9.9], "r²SCAN+rVV10": [1.37, 1.37, 4.5, 6.9, 8.6], "optB88-vdW": [1.25, 1.25, 5.8, 8.0, 9.5], "RPBE": [-0.16, 0.0, 13.0, 13.1, 13.1], "log10_prefactor": 19.0}], "PF3*": [{"step": "PF3* → PF3(g)", "values": "as above"}, {"step": "PF3* → PF2* + F*", "rev-vdW-DF2": [-0.15, 0.68, 6.3, 7.6, 8.4], "r²SCAN+rVV10": [-0.08, 0.84, 4.6, 6.2, 7.2], "optB88-vdW": [-0.19, 0.62, 6.9, 8.1, 8.8], "RPBE": [-0.08, 0.8, 5.1, 6.5, 7.5], "bonds_at_the_saddle": "P–F 2.39 Å", "log10_prefactor": 13.5}], "C2H5*": [{"step": "C2H5* → CH3CH* + H*", "rev-vdW-DF2": [0.35, 0.78, 5.6, 6.9, 7.7], "r²SCAN+rVV10": [0.12, 0.67, 6.9, 7.9, 8.6], "optB88-vdW": [0.5, 0.88, 4.5, 5.9, 6.9], "RPBE": [0.62, 1.0, 3.3, 5.0, 6.1], "bonds_at_the_saddle": "C–H 1.88 Å", "log10_prefactor": 13.7}, {"step": "C2H5* → C2H4* + H*", "values": "as above"}, {"step": "C2H5* → CH2* + CH3*", "rev-vdW-DF2": [0.75, 1.4, -1.8, 0.6, 2.4], "r²SCAN+rVV10": [0.45, 1.27, -0.5, 1.7, 3.3], "optB88-vdW": [0.91, 1.53, -3.2, -0.5, 1.4], "RPBE": [1.13, 1.62, -4.2, -1.3, 0.7], "bonds_at_the_saddle": "C–C 2.12 Å", "log10_prefactor": 12.9}]}, "the_precursor_alone": {"about": "One dose and purge of the precursor on the clean face at 400 °C, in rev-vdW-DF2's simulation.", "gases_given_off_less_taken_up_per_nm2": {}, "left_on_each_nm2": {}}, "by_thermodynamics": {"about": "Each reactant's most favourable overall reaction by itself or with the film, whatever its rate, among the calculated solids and this network's gases, by rev-vdW-DF2's free energy at 300 °C.", "Ni(PF3)4": {"reaction": "5 NiAl(s) + Ni(PF3)4(g) → 4 AlF3(s) + 3 Ni2P(s) + AlP(s)", "electronic energy, and free energy at 200, 300 and 400 °C with each gas at 1 bar, in eV": {"rev-vdW-DF2": [-18.67, -17.05, -16.72, -16.39], "r²SCAN+rVV10": [-20.41, -18.78, -18.45, -18.12], "optB88-vdW": [-20.08, -18.45, -18.12, -17.79], "RPBE": [-14.41, -12.79, -12.46, -12.13]}, "agreement": "The functionals agree on the sign at 300 °C, where they differ by up to 5.99 eV, or 36% of its mean size."}, "Al(C2H5)3": {"reaction": "2 NiAl(s) + Al(C2H5)3(g) → Ni2Al3(s) + 9/4 C(s) + 15/4 CH4(g)", "electronic energy, and free energy at 200, 300 and 400 °C with each gas at 1 bar, in eV": {"rev-vdW-DF2": [-2.68, -4.12, -4.39, -4.65], "r²SCAN+rVV10": [-2.75, -4.18, -4.45, -4.71], "optB88-vdW": [-2.64, -4.08, -4.34, -4.6], "RPBE": [-2.52, -3.95, -4.22, -4.48]}, "agreement": "The functionals agree on the sign at 300 °C, where they differ by up to 0.23 eV, or 5% of its mean size."}}, "decomposition_in_the_gas": {"method": "Single points in Gaussian bases in our DFT code, on PBE0-D3(BJ) structures, for the single steps that a search with the learned potential OrbMol-v2 found likeliest. Saddles have transition-state theory's rates, and bonds that break without one a ceiling, from rejoining at every collision. The rates are for 10 Pa of the vapour in 100 Pa of N2, and are forward ones alone, so less is lost where the products rejoin. Surfaces, chains and routes of several steps aren't counted, and can be far faster. Against 5 measured rates of silanes' and aluminium alkyls' eliminations at high pressure, the rates were off by a mean factor of 18.1 in ωB97M-V, 19.8 in PBE0-D3(BJ) and 86.0 in r²SCAN-D4. As free-energy barriers, in ωB97M-V, 8 differences between them of over 0.2 eV (0.68 on average) were 29% off, and 100% had the right sign. So ωB97M-V missed our pass mark (tenfold, with differences under 50% off and 85% right in sign). No transition metal's rate was checked, nor the slowing at low pressure. These rates aren't in the simulation.", "Ni(PF3)4": {"fastest_at_400_°C": "Ni(PF3)4 → Ni(PF3)3 + PF3", "log10 of a ceiling on the calculated channels' forward rate per second at 200, 300 and 400 °C": {"ωB97M-V": [4.4, 6.3, 6.7], "PBE0-D3(BJ)": [3.4, 6.0, 6.6], "r²SCAN-D4": [0.8, 4.1, 6.1], "ωB97M(2)": [-0.8, 2.8, 5.3], "CCSD(T)": [2.4, 5.4, 6.5]}}, "Al(C2H5)3": {"fastest_at_400_°C": "Al(C2H5)3 → AlH(C2H5)2 + C2H4", "log10 of the calculated channels' forward rate per second at 200, 300 and 400 °C": {"ωB97M-V": [-1.5, 1.0, 2.8], "PBE0-D3(BJ)": [-0.8, 1.6, 3.3], "r²SCAN-D4": [0.5, 2.6, 4.2], "ωB97M(2)": [-2.0, 0.6, 2.4], "CCSD(T)": [-1.8, 0.8, 2.6]}}}}, "simulated_growth": {"about": "Simulated every 25 °C. Growth is the metal's atoms a nm² in the last cycle, and counts from 0.15. It's unlimited, as in chemical vapour deposition, if it's over 30 or if a dose of the precursor by itself still deposits over a quarter as much after 200 to 1,900 s of it, on the shared steps, which lack any traps or routes that this cycle's add. That deposit may then still be changing, by tenfold or more. What one reactant deposits otherwise is named at about that share, and etching is a net loss of the metal. Such rates assume an endless supply of gas. Self-limited growth needn't be saturated, since the cycle may clear the residues that stop a reactant by itself. A window is where growth is self-limited, the metal's share of the deposit is within 9 at.% of the film's, the precursor doesn't go on depositing with its residues, and no foreign solid is named. One is named only if it's favoured at the end of every dose (in unlimited growth, of the precursor's), among the elements and the incomplete set of compounds, nearly all binary, that were calculated. The face also has to hold over one atom a nm² of each of its foreign elements, even if only in whole ligands, so a solid may be favoured within a window too. Of several, the one that gains most for each of its atoms is named, though another may be more stable. All four functionals put every checked deposition from a halide, a carbonyl or RuO4 too far uphill, by about half of its enthalpy's mean size, so a lack of growth, or etching, may be false even where they agree.", "rev-vdW-DF2": {"outcomes": {"50 to 300 °C": "no growth of NiAl, with solid C favoured", "325 to 350 °C": "no growth of NiAl, with solid C favoured; the co-reactant by itself, from the clean face, goes on depositing its own metal", "375 to 650 °C": "the cycles deposit an excess of the co-reactant's metal, with solid C favoured; the co-reactant by itself, from the clean face, goes on depositing its own metal"}, "°C": [100, 150, 200, 250, 300, 350, 400], "Ni in a cycle": [0, 0, 0, 0, 0, 0, 0], "Al in a cycle": [0, 0, 0, 0.042, 0.13, 0.61, 2.4], "Ni from the precursor alone": [0, 0, 0, 0, 0, 0, 0], "atoms from Al(C2H5)3 alone, in one dose after a long exposure of the clean face": [0, 0, 0, 0.024, 0.13, 0.61, 2.4], "still_changing_in_the_last_cycle": "175 and 275 °C", "at_350_°C_where_the_cycles_give_no_growth": {"left_on_each_nm2": {"Al*": 13, "Al(C2H5)*": 4.7, "C2*": 4.3}}}, "r²SCAN+rVV10": {"outcomes": {"50 to 400 °C": "no growth of NiAl, with solid C favoured", "425 to 450 °C": "no growth of NiAl, with solid C favoured; the co-reactant by itself, from the clean face, goes on depositing its own metal", "475 to 650 °C": "the cycles deposit an excess of the co-reactant's metal, with solid C favoured; the co-reactant by itself, from the clean face, goes on depositing its own metal"}, "°C": [100, 150, 200, 250, 300, 350, 400], "Ni in a cycle": [0, 0, 0, 0, 0, 0, 0], "Al in a cycle": [0, 0, 0, 0.02, 0.012, 0.042, 0.14], "Ni from the precursor alone": [0, 0, 0, 0, 0, 0, 0], "atoms from Al(C2H5)3 alone, in one dose after a long exposure of the clean face": [0, 0, 0, 0.023, 0.012, 0.03, 0.14], "still_changing_in_the_last_cycle": "275 °C", "at_400_°C_where_the_cycles_give_no_growth": {"left_on_each_nm2": {"Al*": 13, "Al(C2H5)*": 4.7, "C2*": 4.3}}}, "optB88-vdW": {"outcomes": {"50 to 400 °C": "no growth of NiAl, with solid C favoured", "425 to 450 °C": "no growth of NiAl, with solid C favoured; the co-reactant by itself, from the clean face, goes on depositing its own metal", "475 to 650 °C": "the cycles deposit an excess of the co-reactant's metal, with solid C favoured; the co-reactant by itself, from the clean face, goes on depositing its own metal"}, "°C": [100, 150, 200, 250, 300, 350, 400], "Ni in a cycle": [0, 0, 0, 0, 0, 0, 0], "Al in a cycle": [0, 0, 0, 0.017, 0, 0.039, 0.13], "Ni from the precursor alone": [0, 0, 0, 0, 0, 0, 0], "atoms from Al(C2H5)3 alone, in one dose after a long exposure of the clean face": [0, 0, 0.0062, 0.019, 0, 0.025, 0.13], "still_changing_in_the_last_cycle": "375 °C", "at_400_°C_where_the_cycles_give_no_growth": {"left_on_each_nm2": {"Al*": 13, "Al(C2H5)*": 4.7, "C2*": 4.3}}}, "RPBE": {"outcomes": {"50 to 275 °C": "no growth of NiAl", "300 to 600 °C": "no growth of NiAl, with solid C favoured", "625 to 650 °C": "no growth of NiAl, with solid C favoured; the co-reactant by itself, from the clean face, goes on depositing its own metal"}, "°C": [100, 150, 200, 250, 300, 350, 400], "Ni in a cycle": [0, 0, 0, 0, 0, 0, 0], "Al in a cycle": [0, 0, 0, 0, 0, 0, 0.0091], "Ni from the precursor alone": [0, 0, 0, 0, 0, 0, 0], "still_changing_in_the_last_cycle": "500 to 625 °C", "at_400_°C_where_the_cycles_give_no_growth": {"left_on_each_nm2": {"C2*": 2.3, "Al*": 1.1, "C*": 0.15}, "most_limiting_step": "Al(C2H5)3* → Al(C2H5)2* + C2H5*, in the dose and purge of Al(C2H5)3. Its barrier on the bare face is 0.26 eV. Made ten times faster both ways, it raises the growth a few cycles later from 7.8e-09 to 3.8e-08, the most of 25 tried that pile up no residue. Over the last 20 of 200 more cycles the mean growth is 2e-07 with that haste, and 6.7e-09 without."}}, "rev-vdW-DF2, if every adsorbate crowds every other": {"50 to 275 °C": "no growth of NiAl, with solid C favoured", "300 to 600 °C": "no growth of NiAl", "625 to 650 °C": "no growth of NiAl, with solid C favoured"}}, "one_simulated_cycle": {"about": "Cycle 100 of rev-vdW-DF2's simulation at 400 °C, on each nm². Only the largest amounts are given.", "doses": [{"dose": "Ni(PF3)4", "gases_given_off_less_taken_up": {"C2H4(g)": 0.01, "H2(g)": 0.0062}, "left_after_its_purge": {"Al*": 13, "Al(C2H5)*": 4.7, "C2*": 4.3}, "change_in_solids": {}}, {"dose": "Al(C2H5)3", "gases_given_off_less_taken_up": {"C2H4(g)": 6.7, "H2(g)": 4.0, "Al(C2H5)3(g)": -2.4, "C2H2(g)": 0.45, "C2H6(g)": 0.01}, "left_after_its_purge": {"Al*": 13, "Al(C2H5)*": 4.7, "C2*": 4.3}, "change_in_solids": {"Al(s)": 2.4}}]}, "simulated_window_up_to_400_°C": {"rev-vdW-DF2": "none", "r²SCAN+rVV10": "none", "optB88-vdW": "none", "RPBE": "none", "agreement": "No functional has one.", "rev-vdW-DF2, if every adsorbate crowds every other": "none"}}